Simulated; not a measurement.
{"formula": "MnCoSb", "space_group": "F-43m", "property": "optical response and colour of a metal", "method": {"name": "r²SCAN", "program": "dft", "known_error": "In our tests on 21 metals, its reflectance near 633 nm missed the measured one by 4 percentage points in the median, but by 19 to 28 in copper, TiN and AuAl₂, and in an earlier test by 38 in VN."}, "notes": ["The spectrum is that of independent particles, without local fields or spin–orbit coupling. The free electrons' damping isn't calculated, but taken as 0.1 eV. The transitions between bands are smeared by 0.1 eV, and their lifetimes, which would smooth peaks and dips, are left out.", "A reflectance is a flat surface's at normal incidence, and the colour is that of its mirror reflection in daylight. They and ε are means over polarisations. The film is free-standing and has that mean ε, and the sunlight is AM1.5G. The sphere is far smaller than the wavelength, and a value for a range is a mean over photon energy.", "These are the figures of the magnetic order that is given, and can change much with that order. The plasma energy and colour can be far off if the moments are false.", "The lowest plasmon is taken as the first energy at which ε₁ rises through zero with an ε₂ under 2, or under 5 if that zero is sharp. The strongest peak of energy loss can lie far higher. Over 8 eV ε₁ often grazes zero, so the plasmon can be many eV wide, and another zero could have counted. Its energy hasn't been tested against measurement.", "The remaining notes are on the crystal's structure and ground state.", "r²SCAN puts the magnetic metals Cr, Fe and Co too low in energy beside many of their compounds, so one that has been made can seem unstable, most of all where that element is among its competing phases.", "r²SCAN can give a metal moments that are too large, or that the real one lacks, and can choose the wrong order.", "r²SCAN's large moments on Mn made several metals' volumes over 5% too large in our tests."], "values": {"unscreened_plasma_energy_of_free_electrons_eV": 3.69, "lowest_plasmon_eV": 16.34, "interband_onset_eV": null, "reflectance_percent": {"450 nm": 45, "550 nm": 48, "633 nm": 46, "650 nm": 46}, "permittivity_at_633_nm": {"ε1": 11, "ε2": 17}, "interband_ε2": {"0.5 eV": 17, "0.75 eV": 16, "1 eV": 14, "1.25 eV": 16, "1.5 eV": 13, "2 eV": 17, "3 eV": 15, "5 eV": 10}, "colour_CIELAB": {"L*": 75, "a*": -4, "b*": 2, "C*": 5}, "sunlight_absorbed_by_an_opaque_piece_percent": 52, "daylight_through_a_10_nm_film_percent": 22, "absorption_of_a_small_sphere_in_water_um2_per_um3": {"400 to 700 nm": 12, "700 to 1350 nm": 5.9}, "mean_interband_ε2_from_800_to_2500_nm": 15}, "structure": {"cell": {"a": 5.845}, "sites": [["Mn", "4a", 0, 0, 0], ["Co", "4c", 0.25, 0.25, 0.25], ["Sb", "4b", 0.5, 0.5, 0.5]], "relaxed_in": "r²SCAN", "starting_structure": "a calculated one from the Materials Project"}, "ground_state": {"method": "r²SCAN", "program": "dft", "energy_above_hull_meV_per_atom": 48, "magnetic_order": "ferrimagnetic"}, "notes_on_the_results": {"notes": ["The mean ε₁ first rises through zero at 0.87 eV, but with an ε₂ of 14 that is too damped to count as a plasmon. The lowest zero that is sharp, or has little loss, is the plasmon at 16.34 eV.", "Up to 8 eV, the mean ε₂ of the transitions between bands has local peaks of 17 at 1.2 eV, 23 at 2.4 eV and 14 at 5.2 eV. It is already over 1 at 0.3 eV, the lowest energy that is looked at, so no onset is given. A clear window, in which it stays under 1 just above the plasmon, is looked for only where the plasmon lies under 5 eV.", "Between 0.5 and 5 eV, a small sphere of it in water absorbs with its most prominent peak at 4.40 eV, where its cross-section for each volume is 48 μm² per μm³ and ε is 0.49 + 7.7i. The sphere's plasmon needs ε₁ near −3.5 and a small ε₂.", "The remaining notes are on the crystal's structure and ground state.", "The crystal lies 48 meV per atom above another structure of this formula, one from the Materials Project in space group Fm-3m."]}, "run_times": {"this_property": ["r²SCAN single point with independent-particle optics (3 atoms, 16×16×16 k-mesh, 26 empty bands, spin-polarised): 4.0 min on 4 vCPUs (AMD EPYC)."]}}